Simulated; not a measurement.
{"formula": "FrTi2Br7", "space_group": "P2_1/m", "property": "orbital make-up of the electronic states", "method": {"name": "r²SCAN+U+rVV10 (U = 1.4 eV on Ti), with Löwdin's projections of the states", "program": "our DFT code", "known_error": "In our tests on eleven compounds of Cr to Ni, VASP's U, which acts on other orbitals than our DFT code's, gave the d states 1 to 9 points more of the valence edge, in one made the lowest empty state another band's, and moved the d states' centre up by up to 0.4 eV and the anion's p down by up to 0.6 in the five where those were compared, while another choice of orbitals often changes a share by 10 to 60% of itself."}, "notes": ["Our DFT code projects the states on free atoms' orbitals, made orthogonal by Löwdin's method, and our own script averages over energy, so counts and shares are approximate.", "A shell's centre is the mean energy of the middle 80% of its filled states, over all its element's atoms, and its marks are the means around their 10% and 90% points. Its count includes its share of the bonds, so a formally empty shell has one too.", "Energies are from the valence-band top, and states are counted down to −17 eV. A shell may have gaps between its marks, so its centre is a mean and needn't be a level. Weight in a distant band can pull a mark far out, and the centre too.", "The U lowers the filled states of the shell that it acts on and raises the empty ones, so these figures depend on its size.", "The shares of the highest filled and the lowest empty state are means over any states that are degenerate with them. Those within 0.3 eV can differ, since a flatter band nearby can outweigh that state.", "The rest of the states lies in shells that aren't named, such as most elements' outer s, or in no orbital, as between the atoms. Most metals' empty p shells aren't projected on, so their neighbours' counts and shares take in part of that weight.", "These states are calculated without spin–orbit coupling, which would split Br 4p.", "The remaining notes are on the crystal's structure and ground state.", "Nearly all the compounds of Fr from which the hull is built are copies of like elements' compounds, so a missing competing phase is likelier than usual.", "In our tests on five chlorides and bromides, the gap in r²SCAN with a U was up to 1.5 eV too narrow.", "r²SCAN+U+rVV10 can choose the wrong magnetic order, or give one to a crystal that really has none.", "A U can give moments to a compound with one d electron that really has none, as it does the metal SrVO₃, and VO₂, whose ions really pair."], "caution": "The crystal's structure or ground state is in some doubt; see the notes after the results.", "structure": {"cell": {"a": 6.657, "b": 12.357, "c": 7.635, "beta": 91.17}, "sites": [["Fr", "2e", 0.0675, 0.25, 0.3653], ["Ti", "4f", 0.4058, 0.1114, 0.8578], ["Br", "2e", 0.1023, 0.25, 0.8671], ["Br", "2e", 0.5574, 0.25, 0.0958], ["Br", "2e", 0.5651, 0.25, 0.6361], ["Br", "4f", 0.2512, 0.0025, 0.6267], ["Br", "4f", 0.2618, 0.5017, 0.1143]], "relaxed_in": "r²SCAN+U+rVV10 (U = 1.4 eV on Ti)", "starting_structure": "a guess, made by putting other elements into another crystal's structure, with its cell estimated from like compounds, by learned potentials and a fit to DFT's volumes"}, "values": {"filled_shells": {"Ti 3d": {"electrons_per_atom": 2.5, "centre_eV": -1.9, "lower_mark_eV": null, "upper_mark_eV": 0.0}, "Br 4p": {"electrons_per_atom": 5.4, "centre_eV": -2.35, "lower_mark_eV": -3.8, "upper_mark_eV": -1.1}}, "shares_within_0.3_eV_of_the_valence_band_top_percent": {"Ti 3d": 78, "Br 4p": 20, "the rest": 1}, "shares_within_0.3_eV_of_the_conduction_band_bottom_percent": {"Ti 3d": 86, "Br 4p": 12, "the rest": 2}, "shares_of_the_highest_filled_state_percent": {"Ti 3d": 70, "Br 4p": 29, "the rest": 1}, "shares_of_the_lowest_empty_state_percent": {"Ti 3d": 83, "Br 4p": 14, "the rest": 2}}, "ground_state": {"method": "r²SCAN+U+rVV10", "program": "our DFT code", "energy_above_hull_meV_per_atom": 0, "magnetic_order": "antiferromagnetic"}, "notes_on_the_results": {"notes": ["Part of Ti 3d lies far down, among the s bands, which pull its lower mark down to −5.6 eV, so that isn't given as a value.", "The remaining notes are on the crystal's structure and ground state.", "The electrons with a U may settle in several states, and this is the lowest that a search found in this cell."]}, "run_times": {"this_property": ["Our DFT code, r²SCAN+U+rVV10 single point with density of states (20 atoms, 48 k-points, 360-point k-mesh for the density of states, spin-polarised): 7.4 min on 16 vCPUs (Intel Xeon)."]}}